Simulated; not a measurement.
{"formula": "Hf3Zr7", "space_group": "Immm", "property": "electric field gradients and quadrupole couplings", "method": {"name": "r²SCAN", "program": "dft", "known_error": "In our tests on 74 crystals, 83 quadrupole couplings of various elements lay typically 10% from the measured ones, and within 25% four times in five, though small ones can be far off."}, "notes": ["The gradients are for atoms at rest. Vzz is the tensor's principal value of largest size. A coupling is the size of eQVzz/h, for the isotope's tabulated quadrupole moment Q (Stone, IAEA, INDC(NDS)-0833, 2021). A site's number counts its element's sites in the structure's order.", "Spin–orbit coupling is left out, which can move the gradients at and beside Hf. In our tests it moved some heavy elements' by next to nothing, and Bi's in Bi₂Se₃ by over half."], "caution": "Some of these results are doubtful; see the notes after them.", "structure": {"cell": {"a": 4.917, "b": 6.281, "c": 14.885}, "sites": [["Hf", "2a", 0, 0, 0], ["Hf", "4j", 0.5, 0, 0.2979], ["Zr", "2d", 0.5, 0, 0.5], ["Zr", "4i", 0, 0, 0.2019], ["Zr", "8l", 0, 0.2504, 0.3964]], "relaxed_in": "r²SCAN", "starting_structure": "a calculated one from the Alexandria database"}, "values": {"sites": {"Hf1": {"Vzz_1e21_V_per_m2": 20.7, "asymmetry": 0.47, "Vzz_axis": "along c (towards a neighbouring Zr)", "isotope": "177Hf", "quadrupole_coupling_size_MHz": 1688, "highest_NQR_line_MHz": 353}, "Hf2": {"Vzz_1e21_V_per_m2": 9.05, "asymmetry": 0.94, "Vzz_axis": "along a", "isotope": "177Hf", "quadrupole_coupling_size_MHz": 738, "highest_NQR_line_MHz": 143}, "Zr1": {"Vzz_1e21_V_per_m2": 8.5, "asymmetry": 0.41, "isotope": "91Zr", "quadrupole_coupling_size_MHz": 36.2, "highest_NQR_line_MHz": 10.5}, "Zr2": {"Vzz_1e21_V_per_m2": -4.62, "asymmetry": 0.81, "isotope": "91Zr", "quadrupole_coupling_size_MHz": 19.7, "highest_NQR_line_MHz": 5.37}, "Zr3": {"Vzz_1e21_V_per_m2": 3.91, "asymmetry": 0.38, "isotope": "91Zr", "quadrupole_coupling_size_MHz": 16.6, "highest_NQR_line_MHz": 4.86}}}, "ground_state": {"method": "r²SCAN", "program": "dft", "energy_above_hull_meV_per_atom": 90, "magnetic_order": "none"}, "notes_on_the_results": {"notes": ["At Zr1, Zr2 and Zr3, a coarser mesh of k-points may change the gradient by up to a quarter, or by 0.04 × 10²¹ V/m² where it is small.", "Where the asymmetry is near 1, Vzz's sign and axis say little."]}, "run_times": {"this_property": ["r²SCAN single point with electric field gradients, 2 runs (10 atoms): 11 s (972 k-points) and 46 s (1,920 k-points) on 16 vCPUs."]}}